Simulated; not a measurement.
{"formula": "C8H10Cd2N4O10S", "space_group": "P-1", "property": "one free layer's structure and bands, and the energy to peel it off the crystal", "method": {"name": "r²SCAN+rVV10, with HSE06 for the gap that is marked so", "program": "dft", "known_error": "In our tests its exfoliation energies lay within the wide scatter of measurements for three crystals and 35% under the one measurement for a fourth, the gaps of 11 monolayers were on average a fifth narrower than tunnelling spectra give on a substrate (which itself narrows them), and the ionisation energies of three dichalcogenides were within 0.15 eV of the usual values on a substrate, so that with the narrow gaps their affinities came out 0.4 to 0.6 eV too large, while wide-gap BN's ionisation energy was 1.5 eV too small. Those tests were all without HSE06."}, "notes": ["The layers touch through hydrogen atoms and may be held by hydrogen bonds, which hold none of the crystals in our tests.", "Here k is in the reciprocal vectors of the layer's cell.", "The layer is polar, so its ionisation energies and affinities are for its lower face and then its upper one, by the heights in its structure.", "The layer's values leave out spin–orbit coupling.", "The shortest contact between the crystal's layers is O–H.", "The layer was relaxed with about 14 Å of vacuum between its images, keeping its symmetry, and wasn't tested for distortions or unstable vibrations. Its cell is converged to about 0.3% by its stress, with any steps made between relaxations in fixed cells.", "The space group and the ground state are the bulk crystal's, as are the sizes of the errors in the later notes, though their warnings about the method hold for the layer too.", "The remaining notes are on the crystal's structure and ground state.", "The gap in r²SCAN+rVV10 is typically 20 to 30% too narrow, by our tests."], "caution": "Some of these results are doubtful; see the notes after them.", "values": {"exfoliation_energy_meV_per_Å2": 48.2, "exfoliation_energy_meV_per_atom": 59, "exfoliation_energy_without_relaxing_the_layer_meV_per_Å2": 59.7, "layer_band_gap_eV": 4.22, "layer_gap_is_direct": null, "layer_least_direct_gap_eV": 4.25, "layer_least_direct_gap_at": "Γ", "layer_band_gap_hse06_eV": 5.0, "layer_ionisation_energy_eV": [4.79, 5.05], "layer_electron_affinity_eV": [0.57, 0.83], "layer_step_in_vacuum_level_eV": 0.26, "layer_magnetic_order": "none", "layer_thickness_between_outermost_nuclei_Å": 9.14, "layer_strain_when_freed_percent": {"least": -1.5, "greatest": 1.7}, "layer_spacing_in_the_crystal_Å": 8.5, "shortest_contact_between_layers_Å": 1.72}, "structure": {"free_layer": {"layer_group_in_its_standard_setting": "p1", "cell": {"a": 6.205, "b": 7.557, "gamma": 112.74}, "columns": ["element", "x", "y", "height_Å"], "atoms": [["Cd", 0.6832, 0.0522, -1.119], ["Cd", 0.1464, 0.9671, 1.032], ["C", 0.8492, 0.3026, -3.902], ["C", 0.2278, 0.3941, -3.536], ["C", 0.1067, 0.2197, -2.956], ["C", 0.1933, 0.1177, -1.966], ["C", 0.6012, 0.9082, 1.873], ["C", 0.4173, 0.7944, 2.815], ["C", 0.3988, 0.6337, 3.516], ["C", 0.0791, 0.6919, 3.749], ["O", 0.4013, 0.1356, -2.045], ["O", 0.4968, 0.7263, -1.299], ["O", 0.0463, 0.0234, -1.08], ["O", 0.8953, 0.3664, -0.822], ["O", 0.0928, 0.6817, 0.033], ["O", 0.6725, 0.5248, 0.331], ["O", 0.5417, 0.0033, 0.994], ["O", 0.2763, 0.28, 1.576], ["O", 0.931, 0.4143, 1.584], ["O", 0.7965, 0.8994, 1.987], ["N", 0.0612, 0.4442, -4.136], ["N", 0.8714, 0.1644, -3.197], ["N", 0.2165, 0.8285, 2.973], ["N", 0.1845, 0.5723, 4.118], ["H", 0.0897, 0.5714, -4.571], ["H", 0.6862, 0.3077, -4.231], ["H", 0.4081, 0.4903, -3.468], ["H", 0.3428, 0.6924, -0.871], ["H", 0.5746, 0.6569, -0.778], ["H", 0.4189, 0.3669, 1.125], ["H", 0.1563, 0.3357, 1.513], ["H", 0.509, 0.5535, 3.556], ["H", 0.9049, 0.6734, 4.044], ["H", 0.1048, 0.4445, 4.571], ["S", 0.8944, 0.4939, 0.304]], "relaxed_in": "r²SCAN+rVV10"}, "bulk_crystal": {"cell": {"a": 6.296, "b": 7.497, "c": 17.023, "alpha": 86.6, "beta": 89.14, "gamma": 66.17}, "sites": [["Cd", "2i", 0.1579, -0.0282, 0.1913], ["Cd", "2i", 0.3118, 0.1079, 0.6773], ["C", "2i", 0.0857, 0.787, 0.4436], ["C", "2i", 0.1164, 0.2157, 0.0161], ["C", "2i", 0.1896, 0.2396, 0.4862], ["C", "2i", 0.1833, 0.6968, 0.5147], ["C", "2i", 0.1928, 0.8353, 0.3726], ["C", "2i", 0.3916, 0.9606, 0.8563], ["C", "2i", 0.435, 0.1388, 0.0813], ["C", "2i", 0.4461, 0.2512, 0.016], ["O", "2i", 0.0426, 0.458, 0.8347], ["O", "2i", 0.0636, 0.8906, 0.3109], ["O", "2i", 0.1026, 0.2536, 0.2552], ["O", "2i", 0.1059, 0.4362, 0.6936], ["O", "2i", 0.1989, 0.9509, 0.8617], ["O", "2i", 0.3041, 0.6621, 0.1468], ["O", "2i", 0.3103, 0.5787, 0.7726], ["O", "2i", 0.398, 0.8181, 0.3768], ["O", "2i", 0.4523, 0.0537, 0.8009], ["O", "2i", 0.5022, 0.7702, 0.6725], ["N", "2i", 0.0069, 0.6813, 0.5578], ["N", "2i", 0.1474, 0.1746, 0.5556], ["N", "2i", 0.2271, 0.1192, 0.0803], ["N", "2i", 0.2436, 0.2983, 0.9758], ["H", "2i", 0.0272, 0.605, 0.6115], ["H", "2i", 0.0505, 0.7728, 1.0039], ["H", "2i", 0.1904, 0.6041, 0.1569], ["H", "2i", 0.195, 0.3729, 0.9217], ["H", "2i", 0.3556, 0.2312, 0.4652], ["H", "2i", 0.3578, 0.6432, 0.5377], ["H", "2i", 0.3508, 0.2562, 0.3], ["H", "2i", 0.4481, 0.575, 0.1744], ["H", "2i", 0.4221, 0.7028, 0.0061], ["H", "2i", 0.4248, 0.7023, 0.7054], ["S", "2i", 0.0921, 0.5533, 0.7627]], "relaxed_in": "r²SCAN+rVV10", "starting_structure": "a measured one from the Crystallography Open Database"}}, "ground_state": {"method": "r²SCAN+rVV10", "program": "dft", "energy_above_hull_meV_per_atom": 131, "magnetic_order": "none"}, "notes_on_the_results": {"notes": ["The layer changes its shape when it's freed, with atoms moving by up to 2.4 Å.", "The layer's gap comes out indirect, with its valence top at k = (0.5, −0.5) and its conduction bottom at Γ, but by under 0.1 eV, too little for the method to settle.", "In HSE06, by the DFT code, at the same positions and without spin–orbit coupling or a dipole correction, the layer's gap is 5.00 eV, direct or nearly so. The crystal's gap in HSE06 is 5.19 eV.", "The lowest empty level lies so near the vacuum's that it may be a diffuse state, which spreads out from the layer's faces. Its depth, and so the gap and the affinity, can depend much on the functional."]}, "run_times": {"this_property": ["r²SCAN+rVV10 single point, 12 runs: from 14 s to 30 s (both of those: 70 atoms, 24 k-points) on 16 vCPUs, summing to 3.5 min.", "r²SCAN+rVV10 relaxation in a fixed cell, 6 runs: from 23 s (35 atoms, 12 k-points, cell with vacuum, 9 steps) to 2.8 min (35 atoms, 12 k-points, cell with vacuum, 13 steps) on 16 vCPUs, summing to 5.7 min.", "r²SCAN+rVV10 single point with band energies, 2 runs (35 atoms, 12 k-points, cell with vacuum): 46 s (bands at 43 k-points) and 65 s (bands at 63 k-points) on 16 vCPUs.", "HSE06 single point with band energies, 2 runs (9 k-points): 29 s (70 atoms, bands at 3 k-points) and 41 s (35 atoms, bands at 2 k-points, cell with vacuum) on 32 vCPUs.", "Together these used 3.6 vCPU-hours."]}}